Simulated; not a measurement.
{"formula": "Mg2SiO4", "space_group": "Fd-3m", "property": "point defect", "of": {"defect": "interstitial O"}, "method": {"name": "HSE06 supercell at one k-point, with the atoms held where r²SCAN left them after a search in PBEsol, and corrected for its size", "program": "VASP 6.6.1, with our DFT code for the band gap and the permittivities, and pydefect 0.10.1 for the correction", "known_error": "This sort of defect wasn't checked systematically, but donors' levels deeper than 0.1 eV were 0.3 eV from measured ones on average, and anion vacancies' 0.5 eV."}, "notes": ["Each charge's spin was chosen at a k-point that splits degenerate levels, and in PBEsol unless another came close there, so a higher one may be the true one. Only its likeliest places were calculated, so a lower one may have been missed. Only the nearest neighbours are listed, so longer bonds may be left out.", "The remaining notes are on the crystal's structure and ground state.", "A real form can lie above another if it is made at high pressure or temperature. DFT can also misrank two forms, as r²SCAN puts rutile above anatase, and hcp Co above bcc.", "The gap in r²SCAN is typically 20 to 30% too narrow, by our tests."], "caution": "Some of these results are doubtful; see the notes after them.", "structure": {"origin_choice": 2, "cell": {"a": 8.061}, "sites": [["Mg", "16c", 0, 0, 0], ["Si", "8b", 0.375, 0.375, 0.375], ["O", "32e", 0.2558, 0.2558, 0.2558]], "relaxed_in": "r²SCAN", "starting_structure": "a calculated one from the Materials Project"}, "values": {"host_band_gap_eV": 6.98, "stable_charges": [1, 0, -2], "further_charges_may_be_stable": true, "transition_levels": [{"charges": "+1/0", "above_valence_band_eV": 0.86, "below_conduction_band_eV": 6.13}, {"charges": "0/-2", "above_valence_band_eV": 4.72, "below_conduction_band_eV": 2.26}]}, "ground_state": {"method": "r²SCAN", "program": "our DFT code", "energy_above_hull_meV_per_atom": 55, "magnetic_order": "none"}, "notes_on_the_results": {"notes": ["Charges from +2 to −2 were calculated, in a supercell of 84 atoms whose images lie 9.9 Å apart. There, at one mean-value k-point, away from Γ, VASP relaxed 17 defect structures with PBEsol, and then, with r²SCAN, the best at each charge that the defect held. A relaxation stops, often at its first step in the second functional, once it is predicted to gain under 4 meV more in the first or 8 meV in the second, and that gain is counted. One that runs out of steps may have up to 50 meV left. The size correction (after Kumagai and Oba) uses a static permittivity of 7.5.", "VASP then ran HSE06 on five of the defect's structures and on the perfect cell, with the atoms held. Those are the states that were stable in r²SCAN or might become so, and the hybrid hasn't tested any other charge. The valence-band top is the perfect cell's highest level, moved by r²SCAN's step from its k-point to the true top, and the gap of 7.0 eV is HSE06's by our DFT code.", "The study in r²SCAN has these doubts. At a charge of +2, but for the move of the valence-band top to HSE06's, holes are bound hardly more deeply than in the perfect crystal, if at all, and may lie on the host. So that charge isn't counted. Whether a charge more positive than +1 is stable isn't known, since that turns on an energy that this method can't give. The hybrid ran only on its structures, so a level beside a charge of +2 isn't settled here either.", "As the Fermi level rises through the gap, the defect's charge goes from +1 to 0, then −2. (+1/0) lies 0.86 eV above the valence-band top and 6.13 eV below the conduction-band bottom. (0/−2) lies 4.72 eV above the valence-band top and 2.26 eV below the conduction-band bottom. It takes more than one electron at once (negative U), and there the charge −1 lies 0.75 eV higher.", "Counting from the valence-band top, the study from r²SCAN's energies, in the same gap, has (+2/+1) at 0.22 eV; (+1/0) at 1.18 eV; (0/−2) at 4.73 eV. Not all of that study's levels are settled.", "At a charge of −2, it has 2 Si at 1.68 Å and 1 Mg at 2.09 Å. At a charge of 0, it has 1 O at 1.41 Å and 1 Si at 1.62 Å. At a charge of +1, with one unpaired electron and 69% of the atoms' spin on two O, it has 1 O at 1.35 Å.", "At a charge of +1, HSE06 leaves a force of 1.3 eV/Å, net of any in the perfect cell, on an atom, so that state might gain up to some tenths of an eV by relaxing.", "HSE06 often makes so wide a gap too narrow, by a few tenths of an eV or, in the widest, by over 2 eV, so levels may lie further from one edge or both than is given, and one just inside the true gap may be missed.", "The remaining notes are on the crystal's structure and ground state.", "The crystal lies 55 meV per atom above another structure of this formula, a measured one (COD 9014297) in space group Pnma."]}, "run_times": {"this_property": ["Our DFT code, r²SCAN single point (14 atoms, 4×4×4 k-mesh): 2 s on 4 vCPUs (AMD EPYC 9R45).", "Our DFT code, HSE06 single point with band energies (14 atoms, 4×4×4 k-mesh, bands at 1 k-point): 18 s on 16 vCPUs (AMD EPYC).", "Our DFT code, r²SCAN single point with band energies (14 atoms, 5×5×5 k-mesh, bands at 4 k-points): 6 s on 4 vCPUs (AMD EPYC).", "Our DFT code, r²SCAN DFPT Γ-point phonons, permittivity and Born charges with their ground state (14 atoms, 4×4×4 k-mesh, further k-points of its own for the field's response): 22 s on 4 vCPUs (AMD EPYC 9R45).", "pydefect, finite-size charge corrections, 20 runs: 2 to 3 s each on 4 vCPUs (AMD EPYC), summing to 41 s.", "Its runs, timed or not, include those on the perfect crystal, and the semilocal search for the defect's structures."]}}